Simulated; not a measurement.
{"property": "capture of carriers at a defect's level", "host": "monoclinic HfO₂", "formula": "HfO2", "space_group": "P2_1/c", "defect": "C on a site of O next to an interstitial H", "symbol": "C_O–H_i", "level": "(+3/+2)", "lies_on": "site 2 of O's 2 kinds (3 Hf at a mean 2.08 Å in the crystal)", "method": "Every value is calculated by DFT, and not measured, in our plane-wave PAW DFT code. Each is under its method's name: the screened hybrid HSE06; DD-r²SCAN, which is r²SCAN with a share of 1/ε∞ = 0.22 of unscreened exact exchange; the middle-range hybrid HISS; or plain r²SCAN, whose gap is too narrow. The cell has 144 sites, on r²SCAN's lattice, with one mean-value k-point and smooth cutoffs centred on 510 eV (HSE06 and HISS) and 540 eV (DD-r²SCAN and r²SCAN). Each charge's start came from a search of many sites, shapes and spins in r²SCAN and HSE06, on an earlier build. HSE06 relaxed those starts. To find two states that a downhill path joins, one charge's structure is then given the other charge and relaxed. Each method relaxed both states at those spins, and followed each along the line through the minima, with closed shells kept unpolarised. Lower electronic states were searched for at both minima's structures, and not at the other points. The points take a looser SCF tolerance than the default, which moved a test's energy by under 0.2 meV. Where the carrier leaves its orbital on the defect, the difference of the two curves is extended as a straight line. Levels have Kumagai and Oba's correction (Phys. Rev. B 89, 195205), and count from that method's own band edges. The ions beyond the cell are added, as a second vibration that a point charge displaces, to the relaxation energies, Huang–Rhys factors, light, barriers and cross-sections. Cross-sections follow Alkauskas, Yan and Van de Walle (Phys. Rev. B 90, 075202), on each method's anharmonic curves. All take HSE06's electron–phonon coupling with the bands within 26 meV of the edge, uncorrected for the cell's charge, and a point charge's Sommerfeld factor at HSE06's harmonic mean mass. That analysis is by our own code. There is no spin–orbit coupling, dispersion term, vibrational entropy or narrowing of the gap by vibrations.", "lab_check": {"result": "This kind missed most of the marks that were set before it was compared with measurements. Only its levels passed. The figures are HSE06's, mostly for Si, Ge and GaN, and no gate oxide or silicon nitride was checked.", "levels": "Passed in HSE06 and DD-r²SCAN, and missed in the other two. 55 of 57 were found, and missed by 0.13 eV on average (10% of the gap), and by up to 0.67. DD-r²SCAN's missed by 0.13, HISS's by 0.18 and r²SCAN's by 0.28. Differences within a host missed by 0.14 eV, which is 90% of their mean size, though those over 0.2 eV had the right sign in 93% of pairs. The only three in oxides (Ga₂O₃ and ZnO) were all about 0.4 eV too shallow (34 to 71% of their depth). HSE06's gaps of GaN and AlN are 8% too narrow, and the other hybrids' 5 to 16% too wide. Oxides' gaps may be further off.", "relaxation_energies": "Missed. 20 were too large by 0.17 eV on average (53% of the measured mean), as an offset and not a factor, and the other hybrids' were larger still. In GaN about 0.07 eV of that comes from how the measured ones are defined. Changes within a host were good to 28%, and those over 0.1 eV had the right sign in 96% of pairs. Ten phonon energies were 37% too low, largely as they leave out the ions beyond the cell.", "light": "Missed. All 16 energies were too low, by 0.45 eV on average (17%; DD-r²SCAN's missed by 12% and HISS's by 11%) and by up to 1.3 in ZnO, though changes over 0.2 eV within a host all had the right sign. Ten widths in GaN were within 11% on average, but their order was unreliable.", "cross_sections": "Missed badly. 30 of 44 got a value. The 16 that release under three times their relaxation energy were off by a median factor of 10, and by up to 10⁵. The other 14 were off by a median factor of about 6,000, and by up to 10¹⁰ or more, nearly all too low, as were all 7 at attractive centres.", "barriers": "Missed. The cross-sections' own had a value for only 11, which missed by 0.02 eV on average, or as much as their size. Of the 16 classical barriers on the curves, 8 were under 0.1 eV, and the rest were 0.12 to 2.3 eV. So a high barrier or a small cross-section here doesn't show that the real capture is slow."}, "known_error": "A random sample, of 69 levels of 25 defects, was repeated in HSE06 in a cell about twice as large, at one k-point. In gaps over 2 eV the levels moved by 0.3% of the gap on average, the relaxation energies by 1.5% of their mean and the barriers by 5% of theirs. In narrower gaps those were 1.3%, 7% and 27%, the last mostly in a few cases. Cross-sections typically moved under twofold, but at worst by over 10⁵ (in Ge). By the later, fuller set of those repeats, about one in nine distances between the minima, and one in seven Huang–Rhys factors, moved by 10% or more. Searching 26 crossings in all coordinates changed their barriers by about 20% of their mean, and lowered 5 by over 0.1 eV. In a small cell, VASP's HSE06 repeated 172 sums of the two relaxation energies to 0.3% of their mean in the wider gaps, and to 0.5% in the narrower. In one more it ended in another electronic state, and was 55% higher. A barrier that rests on an extended curve is rough. Searching 61 defects again, with three times the random moves, found a lower state at 7 of their 183 stable charges (4%).", "definitions": "Q is the mass-weighted distance along the straight line from the higher charge's minimum (x = 0) to the lower's (x = 1). A charge's relaxation energy is its energy at the other's structure above its own minimum. Its phonon energy is from the cell's curvature along Q about that minimum, and its Huang–Rhys factor counts the phonons in its relaxation. A barrier on the curves is the least classical energy at which the two states meet, with the carrier at its band's edge. Tunnelling or a crossing off the line can make a real activation energy far lower, and a repulsive centre's field adds to it. Marcus's is (released − λ)²/4λ, for the mean relaxation energy λ, where the two are within twofold. A capture is inverted if it releases more than the final charge's relaxation energy. Light's energies are vertical ones, between the level and that band's edge. They're given where they lie in the gap and both charges keep the carrier on the defect, and don't show that it glows. A width is at half height, for a Gaussian. It takes one vibration along the line for all those in the cell, and so is narrower than they would give wherever soft and stiff ones both take part. A cross-section is for direct capture by many phonons alone, into one final structure, and is the coefficient over √(3kT/m), with the density-of-states mass. It leaves out capture through excited or hydrogen-like states, other vibrations, Auger capture and light, so a real one can be far larger. The carrier is taken to be in its band, though many oxides trap holes by themselves. A host's atom between the sites, with an empty site beside it, has sometimes just swung aside by about 1 Å, with its bonds whole. A small v is a vacancy.", "notes_with_values_in_HSE06_unless_they_name_another_method": ["In this host HSE06 traps a hole with no defect, about 0.11 eV from its band's edge. So a defect binds one only by as much as its level is deeper than that.", "Some of these results are doubtful; see the notes after them."], "band_gap_eV": {"HSE06": 5.72, "DD-r²SCAN": 6.58, "HISS": 6.58, "r²SCAN": 4.59}, "level_above_valence_band_eV": {"HSE06": 2.43, "DD-r²SCAN": 2.69, "HISS": 2.95, "r²SCAN": 1.46}, "distance_between_the_minima_u½Å": {"HSE06": 5.67, "DD-r²SCAN": 5.67, "HISS": 5.65, "r²SCAN": 5.63}, "longest_move_of_an_atom_Å": {"HSE06": 0.77, "DD-r²SCAN": 0.77, "HISS": 0.77, "r²SCAN": 0.77}, "part_of_each_relaxation_energy_from_ions_beyond_the_cell_eV": 0.28, "states": [{"charge": 3, "net_spin_μB": 0, "structure_in_HSE06": "One H lies between the sites, with 1 C at 1.08 Å and 6 O at 1.98 to 2.28 Å. One C lies between the sites, with 1 H at 1.08 Å, 2 O at 1.44 to 1.45 Å and 2 Hf at 2.25 to 2.61 Å. A 3-fold site of O is empty, 1.46 Å from the H and 1.18 Å from the C. Those two atoms are 1.08 Å apart.", "relaxation_energy_eV": {"HSE06": 2.13, "DD-r²SCAN": 2.15, "HISS": 2.37, "r²SCAN": 1.75}, "phonon_energy_meV": {"HSE06": 63, "DD-r²SCAN": 63, "HISS": 67, "r²SCAN": 58}, "Huang_Rhys_factor": {"HSE06": 33.0, "DD-r²SCAN": 33.0, "HISS": 34.0, "r²SCAN": 29.0}}, {"charge": 2, "net_spin_μB": 1, "structure_in_HSE06": "One H lies between the sites, with 1 C at 1.09 Å, 3 O at 2.01 to 2.18 Å and 1 Hf at 2.29 Å. One C lies between the sites, with 1 H at 1.09 Å, 1 O at 1.38 Å and 3 Hf at 2.32 to 2.73 Å. A 3-fold site of O is empty, 1.82 Å from the H and 1.23 Å from the C. Those two atoms are 1.09 Å apart.", "relaxation_is_a_rough_one_from_an_extended_curve_in": "HSE06, DD-r²SCAN, HISS and r²SCAN", "relaxation_energy_eV": {"HSE06": 3.87, "DD-r²SCAN": 4.18, "HISS": 4.34, "r²SCAN": 3.72}, "phonon_energy_meV": {"HSE06": 39, "DD-r²SCAN": 40, "HISS": 41, "r²SCAN": 38}, "Huang_Rhys_factor": {"HSE06": 96.0, "DD-r²SCAN": 100.0, "HISS": 100.0, "r²SCAN": 94.0}}], "electron_capture": {"reaction": "C_O–H_i(+3) + e⁻ → C_O–H_i(+2)", "centre": "attractive", "energy_released_eV": {"HSE06": 3.29, "DD-r²SCAN": 3.89, "HISS": 3.63, "r²SCAN": 3.13}, "barrier_rests_on_an_extended_curve_in": "HSE06, DD-r²SCAN, HISS and r²SCAN", "barrier_on_the_curves_eV": {"HSE06": 0.06, "DD-r²SCAN": 0.01, "HISS": 0.08, "r²SCAN": 0.06}, "Marcus's_barrier_eV": {"HSE06": 0.01, "DD-r²SCAN": 0.04, "HISS": 0.01}, "absorbed_light_that_frees_the_carrier_eV": {"HSE06": 5.42, "DD-r²SCAN": 6.05, "HISS": 6.0}, "doubts_on_the_cross_section": "A value over 2.7e-14 cm² passes what s-wave scattering allows at 300 K, so it only shows that the capture is very fast.", "direct_multiphonon_cross_section_at_300_K_cm²": {"HSE06": 4.9e-14, "DD-r²SCAN": 2e-13, "HISS": 2.5e-14, "r²SCAN": 4.4e-14}, "its_range_among_the_hybrids_in_decades": 0.9, "in_HSE06": {"coupling_eV_per_u½Å": 0.012, "coupling_taken_at": "C_O–H_i(+2)", "Sommerfeld_factor_at_300_K": 31.0, "coefficient_at_300_K_cm³_per_s": 4.6e-07, "cross_section_cm²": {"150 K": 7.3e-14, "450 K": 4.2e-14}, "its_activation_energy_near_300_K_eV": -0.01}}, "hole_capture": {"reaction": "C_O–H_i(+2) + h⁺ → C_O–H_i(+3)", "centre": "repulsive", "energy_released_eV": {"HSE06": 2.43, "DD-r²SCAN": 2.69, "HISS": 2.95, "r²SCAN": 1.46}, "barrier_on_the_curves_eV": {"HSE06": 0.05, "r²SCAN": 0.05}, "Marcus's_barrier_eV": {"HSE06": 0.03, "DD-r²SCAN": 0.02, "HISS": 0.01}, "emitted_light_eV": {"HSE06": 0.3, "DD-r²SCAN": 0.53, "HISS": 0.58}, "its_width_at_0_K_eV": {"DD-r²SCAN": 0.41, "HISS": 0.42}, "no_cross_section": "No usable electron–phonon coupling was obtained."}, "agreement_between_methods": {"the_level_lies": {"in the gap's lower half": "HSE06, DD-r²SCAN, HISS and r²SCAN"}, "the_lower_barrier_on_the_curves_is": {"neither, within 0.05 eV or both too high": "HSE06 and r²SCAN", "the electron's": "DD-r²SCAN and HISS"}, "the_electron's_capture_is": {"not inverted": "HSE06, DD-r²SCAN, HISS and r²SCAN"}, "the_hole's_capture_is": {"inverted": "HSE06, DD-r²SCAN and HISS", "not inverted": "r²SCAN"}, "range_of_λ_among_the_hybrids_as_percent_of_its_mean": 11}, "atoms_in_HSE06": {"orbital_that_takes_the_carrier": "By Löwdin's projections at x = 0.43 and one k-point, which can make like atoms differ, it has 40% on C1 (mostly p), 18% on O2 (mostly p), 15% on Hf1 (mostly d) and 6% on O1 (mostly p), and 2% on the half of the atoms that is furthest from the defect.", "bonds_and_near_distances_that_change_most_Å_from_+3_to_+2": ["O2–C1 1.448 → 2.588", "Hf5–H1 2.812 → 2.289", "Hf1–H1 2.404 → 2.859", "Hf4–H1 2.396 → 2.783", "O2–Hf6 2.371 → 2.072", "Hf1–C1 2.608 → 2.316"], "columns": "atom | place at x = 0, in Å from the defect's middle | move to x = 1, in Å | moments at x = 0 and 1, in μB | Bader charges likewise", "nearest_atoms": ["H1 | -0.70 0.28 0.10 | 0.31 0.30 0.63 | 0.00 0.03 | -0.04 -0.01", "C1 | 0.31 0.17 0.45 | -0.02 -0.42 0.21 | 0.00 0.48 | 0.44 -0.06", "O1 | 0.22 -0.68 1.61 | -0.03 -0.35 0.19 | 0.00 0.13 | -1.27 -1.28", "O2 | 0.71 1.55 0.64 | 0.30 0.67 -0.24 | 0.00 0.04 | -1.24 -1.34", "O3 | -1.43 1.75 -1.25 | 0.04 -0.03 0.03 | 0.00 0.00 | -1.40 -1.41", "O4 | -1.71 -0.93 -1.44 | -0.01 -0.01 0.01 | 0.00 0.02 | -1.42 -1.42", "Hf1 | -0.91 -2.12 0.16 | 0.01 -0.06 -0.02 | 0.00 0.13 | 2.74 2.68", "Hf2 | 2.38 0.60 -0.31 | -0.12 0.07 0.09 | 0.00 0.06 | 2.67 2.71", "Hf3 | -0.36 0.28 -2.54 | -0.03 -0.01 0.00 | 0.00 0.00 | 2.76 2.75", "O5 | -2.32 -0.88 1.19 | 0.01 0.00 -0.01 | 0.00 0.01 | -1.41 -1.41", "O6 | -1.93 1.71 1.38 | 0.01 0.02 -0.01 | 0.00 0.00 | -1.40 -1.41", "Hf4 | -3.04 0.64 -0.26 | 0.04 0.00 0.01 | 0.00 0.00 | 2.76 2.77", "O7 | 1.35 1.29 -2.03 | 0.00 -0.10 -0.03 | 0.00 0.00 | -1.38 -1.37", "O8 | 0.83 -1.26 -3.09 | -0.03 -0.04 0.01 | 0.00 0.00 | -1.37 -1.37", "Hf5 | -1.29 0.30 2.85 | 0.01 -0.01 -0.03 | 0.00 0.01 | 2.78 2.77", "Hf6 | -0.87 3.24 0.15 | 0.11 0.01 0.00 | 0.00 0.00 | 2.77 2.77", "Hf7 | 1.78 -2.36 2.30 | 0.02 -0.07 0.02 | 0.00 0.01 | 2.77 2.77", "Hf8 | 1.69 2.77 2.41 | -0.02 0.03 -0.08 | 0.00 0.00 | 2.79 2.78"]}, "curves_in_HSE06": {"columns": "x | Q in u½Å | the cell's energy in eV above its own minimum, of C_O–H_i(+3) | of C_O–H_i(+2). Brackets mark a point that the curve leaves out, as one charge's electrons are changing their state there or before it, and a dash one that wasn't obtained.", "points": ["-0.32 | -1.80 | 2.656 | –", "-0.25 | -1.42 | 1.443 | (4.326)", "-0.18 | -1.01 | 0.624 | (3.499)", "-0.13 | -0.73 | 0.297 | (3.163)", "0.00 | 0.00 | 0.000 | (2.800)", "0.14 | 0.81 | 0.203 | (2.635)", "0.29 | 1.62 | 0.589 | 2.153", "0.43 | 2.43 | 0.955 | 1.513", "0.57 | 3.24 | 1.228 | 0.919", "0.71 | 4.05 | 1.425 | 0.439", "0.86 | 4.86 | 1.609 | 0.116", "1.00 | 5.67 | 1.850 | 0.000", "1.16 | 6.57 | 2.251 | 0.153", "1.31 | 7.45 | 2.821 | 0.599", "1.48 | 8.40 | 3.646 | 1.387", "1.67 | 9.44 | (4.794) | 2.578"]}, "host_crystal": {"primitive_cell_Å": ["5.1136 0.0000 -0.0068", "0.0000 5.1816 0.0000", "-0.8647 0.0000 5.2237"], "supercell_matrix": [[-1, 2, -1], [1, 2, 1], [2, -1, -1]], "nearest_image_Å": 12.4, "means_over_directions_in_r²SCAN": {"optical_permittivity": 4.55, "static_permittivity": 17.6, "mean_longitudinal_optical_phonon_meV": 83}, "masses_of_one_band_and_valley_in_HSE06": {"electron": {"density_of_states": 1.6, "harmonic_mean": 1.3}, "hole": {"density_of_states": 3.1, "harmonic_mean": 2.7}}}, "notes_on_the_results": {"notes_with_values_in_HSE06_unless_they_name_another_method": ["This C_O–H_i(+3) lies 0.22 eV above the lowest that was found at that charge, and so is metastable. The level between the two charges' lowest states is at 2.65 eV from the valence band's edge.", "In C_O–H_i(+3), C has left its site.", "In C_O–H_i(+2), C has left its site.", "C_O–H_i(+2) is never the lowest charge (a negative U), by at least 0.10 eV: +3 and +1 are equal at 2.55 eV from the valence band's edge.", "In HSE06, DD-r²SCAN, HISS and r²SCAN the carrier changes its orbital on the defect between the minima. The curves keep to one orbital, so barriers beyond that change are less sure.", "In HSE06, DD-r²SCAN, HISS and r²SCAN an atom moves by over 0.6 Å, so one straight vibration describes the change only roughly."]}, "run_times": ["HSE06 relaxation and search for lower electronic states in our DFT code, 4 runs (145 atoms): 31 to 45 s each on one H200.", "HSE06 in our DFT code: both charges' relaxations, the points of both curves, and the searches for lower electronic states (145 atoms): 263 s on one H200.", "HSE06 relaxation of the perfect supercell, and band edges in the primitive cell, in our DFT code (144 atoms): 19 s on one H200.", "HSE06 electron–phonon couplings with the band edges in our DFT code (145 atoms): 179 s on one H200.", "DD-r²SCAN in our DFT code: both charges' relaxations, the points of both curves, and the searches for lower electronic states (145 atoms): 368 s on one H100.", "DD-r²SCAN relaxation of the perfect supercell, and band edges in the primitive cell, in our DFT code (144 atoms): 17 s on one H200.", "HISS in our DFT code: both charges' relaxations, the points of both curves, and the searches for lower electronic states (145 atoms): 399 s on one H200.", "HISS relaxation of the perfect supercell, and band edges in the primitive cell, in our DFT code (144 atoms): 49 s on one H200.", "r²SCAN in our DFT code: both charges' relaxations, the points of both curves, and the searches for lower electronic states (145 atoms): 1,337 s on 32 vCPUs (AMD EPYC).", "r²SCAN relaxation of the perfect supercell, and band edges in the primitive cell, in our DFT code (144 atoms): 20 s on 32 vCPUs (AMD EPYC)."]}